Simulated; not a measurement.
{"formula": "MgGeO3", "space_group": "R-3", "property": "point defect", "of": {"defect": "interstitial Ge"}, "method": {"name": "HSE06 supercell at one k-point, with the atoms held where r²SCAN left them after a search in PBEsol, and corrected for its size", "program": "VASP 6.6.1, with our DFT code for the band gap and the permittivities, and pydefect 0.10.1 for the correction", "known_error": "This sort of defect wasn't checked systematically, but donors' levels deeper than 0.1 eV were 0.3 eV from measured ones on average, and anion vacancies' 0.5 eV."}, "notes": ["VASP then ran HSE06 on six of the defect's structures and on the perfect cell, with the atoms held. Those are the states that were stable in r²SCAN or might become so, and the hybrid hasn't tested any other charge. The valence-band top is the perfect cell's highest level, moved by r²SCAN's step from its k-point to the true top, and the gap of 5.9 eV is HSE06's by our DFT code.", "Only its likeliest places were calculated, so a lower one may have been missed. Only the nearest neighbours are listed, so longer bonds may be left out.", "Each charge's spin was chosen at a k-point that splits degenerate levels, and in PBEsol unless another came close there, so a higher one may be the true one.", "The remaining notes are on the crystal's structure and ground state.", "The measured crystal that matches it was made under high pressure, and may be only metastable at normal pressure.", "A real form can lie above another if it is made at high pressure or temperature. DFT can also misrank two forms, as r²SCAN puts rutile above anatase, and hcp Co above bcc.", "The gap in r²SCAN is typically 20 to 30% too narrow, by our tests."], "caution": "Some of these results are doubtful; see the notes after them.", "structure": {"cell": {"a": 4.943, "c": 13.749}, "sites": [["Mg", "6c", 0, 0, 0.1415], ["Ge", "6c", 0, 0, 0.3463], ["O", "18f", 0.0175, 0.3759, 0.9227]], "relaxed_in": "r²SCAN", "starting_structure": "a measured one from the Crystallography Open Database"}, "values": {"host_band_gap_eV": 5.94, "stable_charges": [4, 2, 0], "further_charges_may_be_stable": true, "transition_levels": [{"charges": "+4/+2", "above_valence_band_eV": 3.28, "below_conduction_band_eV": 2.66}, {"charges": "+2/0", "above_valence_band_eV": 4.63, "below_conduction_band_eV": 1.31}]}, "ground_state": {"method": "r²SCAN", "program": "our DFT code", "energy_above_hull_meV_per_atom": 9, "magnetic_order": "none"}, "notes_on_the_results": {"notes": ["Charges from +4 to 0 were calculated, in a supercell of 80 atoms whose images lie 9.9 Å apart. There, at one mean-value k-point, away from Γ, VASP relaxed 30 defect structures with PBEsol, and then, with r²SCAN, the best at each charge that the defect held. A relaxation stops, often at its first step in the second functional, once it is predicted to gain under 4 meV more in the first or 8 meV in the second, and that gain is counted. One that runs out of steps may have up to 50 meV left. The size correction (after Kumagai and Oba) uses a static permittivity of 10.2.", "As the Fermi level rises through the gap, the defect's charge goes from +4 to +2, then 0. (+4/+2) lies 3.28 eV above the valence-band top and 2.66 eV below the conduction-band bottom. It takes more than one electron at once (negative U), and there the charge +3 lies 0.27 eV higher. (+2/0) lies 4.63 eV above the valence-band top and 1.31 eV below the conduction-band bottom. It takes more than one electron at once (negative U), and there the charge +1 lies 0.60 eV higher. No negative state was found to be stable in the gap.", "Counting from the valence-band top, the study from r²SCAN's energies, in the same gap, has (+4/+2) at 3.32 eV; (+2/0) at 4.64 eV.", "At a charge of +2, it has 5 O at 1.99 to 2.36 Å, and one Mg atom has moved 2.9 Å away from it. At a charge of 0, it has 4 O at 2.08 to 2.53 Å and 1 Ge at 2.20 Å. At a charge of +4, it has 6 O at 1.85 to 2.16 Å, and one Mg atom has moved 2.9 Å away from it.", "Where this defect's charge is +4, +3 or +2, an atom has left its site, or a carrier lies some way off, so the defect has no clear centre. The size correction's point charge is then put at whichever of several places, among the defect's parts, makes the correction largest. One point charge describes so extended a defect only roughly, so those energies and their levels are less sure.", "No run was made at a negative charge, since the search stops where PBEsol shows no level of the defect's own for more electrons, so such a state isn't ruled out. At charges of +4, +2 and 0, eight of the structures began with this Ge exchanged with a nearby Mg. Low-lying results were relaxed at neighbouring charges too. The promising ones were relaxed with r²SCAN too, and were to count only where they lay over 0.05 eV below the best other structure. In VASP's runs with r²SCAN, those led to a lower structure than the rest of the search did, by 0.43 eV at +4, 1.26 eV at +3 and 1.44 eV at +2. At +4 the hybrid was run both on the best of those structures and on the best other one, and took the lower by its own energies. At +4, +3 and +2 this Ge has taken the place of one Mg, and lies 0.09 to 0.18 Å from that site. So the defect is there really Ge on Mg's site, with an interstitial Mg 2.95 to 3.00 Å away. At +4 that Mg has 6 O at 1.98 to 2.02 Å and 1 Ge at 2.41 Å. No barrier between the forms was calculated, so a higher one may persist, with other levels. Not every stable charge has that form, and a level between two forms holds only in equilibrium, since the atoms have to change places. Once this Ge has the site of one Mg, and that atom lies about 3.2 Å away or more, the two are taken as separate defects, and aren't counted here. Those may together cost less.", "HSE06 often makes so wide a gap too narrow, by a few tenths of an eV or, in the widest, by over 2 eV, so levels may lie further from one edge or both than is given, and one just inside the true gap may be missed.", "The remaining notes are on the crystal's structure and ground state.", "The crystal lies 9 meV per atom above another structure of this formula, a measured one (COD 9000963) in space group C2/c."]}, "run_times": {"this_property": ["Our DFT code, r²SCAN single point (10 atoms, 100 k-points): 6 s on 4 vCPUs (AMD EPYC).", "Our DFT code, HSE06 single point with band energies (10 atoms, 4×4×4 k-mesh, bands at 2 k-points): 13 s on 16 vCPUs (AMD EPYC).", "Our DFT code, r²SCAN single point with band energies (10 atoms, 6×6×6 k-mesh, bands at 4 k-points): 7 s on 4 vCPUs (AMD EPYC).", "Our DFT code, r²SCAN DFPT Γ-point phonons, permittivity and Born charges with their ground state (10 atoms, 100 k-points, further k-points of its own for the field's response): 8 s on 16 vCPUs (AMD EPYC).", "pydefect, finite-size charge corrections, 33 runs: 2 to 4 s each on 4 vCPUs, summing to 92 s.", "Its runs, timed or not, include those on the perfect crystal, and the semilocal search for the defect's structures."]}}